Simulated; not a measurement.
{"formula": "Mo3P2", "space_group": "Pnma", "property": "plasma frequency and Fermi velocity", "method": {"name": "r²SCAN", "program": "The DFT code and BoltzTraP2 26.3.1", "known_error": "In our tests on 28 metals, its plasma frequencies missed the measured ones by 13% in the median and were mostly too high, most of all in the magnets Fe and FeSn, at 1.7 and 2.6 times the measured."}, "notes": ["BoltzTraP2 interpolated the bands from 855 irreducible k-points. The sums over the Fermi surface are at 300 K, without spin–orbit coupling. The plasma frequency is Drude's, unscreened. All electrons are taken to have one mean free path λ, which isn't calculated. Correlations that make electrons heavier are left out."], "structure": {"cell": {"a": 9.22, "b": 3.109, "c": 9.987}, "sites": [["Mo", "4c", 0.0594, 0.25, 0.1323], ["Mo", "4c", 0.2254, 0.25, 0.7683], ["Mo", "4c", 0.3681, 0.25, 0.0463], ["P", "4c", 0.3169, 0.25, 0.4671], ["P", "4c", 0.4756, 0.25, 0.8246]], "relaxed_in": "r²SCAN", "starting_structure": "a calculated one from the Alexandria database"}, "values": {"plasma_frequency_eV": 2.85, "rms_fermi_velocity_1e5_m_per_s": 2.83, "resistivity_times_mean_free_path_1e-16_ohm_m2": 18.4, "lowest_plasma_frequency_eV": 2.15, "highest_plasma_frequency_eV": 3.65, "resistivity_times_mean_free_path_along_best_axis_1e-16_ohm_m2": 12.3, "resistivity_times_mean_free_path_along_worst_axis_1e-16_ohm_m2": 28.2}, "ground_state": {"method": "r²SCAN", "program": "dft", "energy_above_hull_meV_per_atom": 43, "magnetic_order": "none"}, "notes_on_the_results": {"notes": ["The plasma frequency is 3.65 eV along b, 2.55 along a and 2.15 along c, with a root mean square of 2.85. On their own k-mesh, these sums have 0.56 states per eV and atom at the Fermi level.", "The resistivity times λ is 12.3 × 10⁻¹⁶ Ω m² along b, 21.5 along a and 28.2 along c, with a harmonic mean of 18.4."]}, "run_times": {"this_property": ["r²SCAN single point with band energies, 7 runs (20 atoms, 162 k-points): from 22 s (bands at 144 k-points) to 68 s (bands at 855 k-points) on 16 vCPUs (AMD EPYC), summing to 4.6 min.", "BoltzTraP2, band interpolation and Boltzmann transport, 4 runs (20 atoms, 13 bands): from 3 s (60 irreducible k-points) to 6 s (855 irreducible k-points) on 4 vCPUs, summing to 19 s.", "Together these used 74 vCPU-minutes."]}}